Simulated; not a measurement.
{"formula": "MgNbRhZn", "space_group": "F-43m", "property": "optical response and colour of a metal", "method": {"name": "r²SCAN", "program": "dft", "known_error": "In our tests on 21 metals, its reflectance near 633 nm missed the measured one by 4 percentage points in the median, but by 19 to 28 in copper, TiN and AuAl₂, and in an earlier test by 38 in VN."}, "notes": ["The spectrum is that of independent particles, without local fields or spin–orbit coupling. The free electrons' damping isn't calculated, but taken as 0.1 eV. The transitions between bands are smeared by 0.1 eV, and their lifetimes, which would smooth peaks and dips, are left out.", "A reflectance is a flat surface's at normal incidence, and the colour is that of its mirror reflection in daylight. They and ε are means over polarisations. The film is free-standing and has that mean ε, and the sunlight is AM1.5G. The sphere is far smaller than the wavelength, and a value for a range is a mean over photon energy."], "caution": "Some of these results are doubtful; see the notes after them.", "values": {"unscreened_plasma_energy_of_free_electrons_eV": null, "lowest_plasmon_eV": null, "interband_onset_eV": null, "reflectance_percent": {"450 nm": 60, "550 nm": 65, "633 nm": 66, "650 nm": 66}, "permittivity_at_633_nm": {"ε1": -6.0, "ε2": 36}, "interband_ε2": {"0.5 eV": 12, "0.75 eV": 26, "1 eV": 27, "1.25 eV": 32, "1.5 eV": 75, "2 eV": 35, "3 eV": 10, "5 eV": 9.2}, "plasmonic_quality_−ε1/ε2_at_633_nm": 0.17, "colour_CIELAB": {"L*": 84, "a*": 1, "b*": 5, "C*": 5}, "sunlight_absorbed_by_an_opaque_piece_percent": 38, "daylight_through_a_10_nm_film_percent": 16, "absorption_of_a_small_sphere_in_water_um2_per_um3": {"400 to 700 nm": 14, "700 to 1350 nm": 1.7}, "mean_interband_ε2_from_800_to_2500_nm": 33}, "structure": {"cell": {"a": 6.295}, "sites": [["Mg", "4a", 0, 0, 0], ["Nb", "4b", 0.5, 0.5, 0.5], ["Rh", "4c", 0.25, 0.25, 0.25], ["Zn", "4d", 0.75, 0.75, 0.75]], "relaxed_in": "r²SCAN", "starting_structure": "a calculated one from the Open Quantum Materials Database"}, "ground_state": {"method": "r²SCAN", "program": "dft", "energy_above_hull_meV_per_atom": 87, "magnetic_order": "none"}, "notes_on_the_results": {"notes": ["In this method it is a semimetal, whose few free carriers depend on how the Fermi level is smeared. Their plasma energy comes out about 1.0 eV, which is too rough to count as a value, and the plasmon gets none either.", "Up to 8 eV, the mean ε₂ of the transitions between bands has local peaks of 82 at 1.6 eV, 18 at 4.0 eV and 9.4 at 6.9 eV. It is already over 1 at 0.3 eV, the lowest energy that is looked at, so no onset is given.", "Between 0.5 and 5 eV, a small sphere of it in water absorbs with its most prominent peak at 3.14 eV, where its cross-section for each volume is 38 μm² per μm³ and ε is −2.0 + 8.5i. By 5 eV that cross-section has risen further, to 58. The sphere's plasmon needs ε₁ near −3.5 and a small ε₂.", "The remaining notes are on the crystal's structure and ground state.", "The ground state's bands, in r²SCAN, touch or overlap only slightly, and that functional can close a real gap."]}, "run_times": {"this_property": ["r²SCAN single point with independent-particle optics (4 atoms, 1,024 k-points, 57 bands, k·p interpolation between the k-points): 24 s on 4 vCPUs (AMD EPYC)."]}}